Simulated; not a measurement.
{"formula": "Sc2InS", "space_group": "R-3m", "property": "vacancy", "of": {"defect": "S vacancy", "charge": 0}, "method": {"name": "r²SCAN supercell, relaxed in a fixed cell", "program": "dft", "known_error": "In 25 pure metals the vacancy's energy was 0.3 eV from the measured one on average and up to 1.1 eV off; no alloy or metallic compound was checked, and of magnetic compounds only two oxides, whose O vacancies were 0.3 and 0.9 eV too high."}, "notes": ["It is in a supercell of 48 atoms that repeats every 10.6 Å.", "In the compound the chemical potential of S is at most its element's, and wherever it is lower, the vacancy costs less by as much."], "structure": {"cell": {"a": 3.573, "c": 22.65}, "sites": [["Sc", "6c", 0, 0, 0.2326], ["In", "3a", 0, 0, 0], ["S", "3b", 0, 0, 0.5]], "relaxed_in": "r²SCAN", "starting_structure": "a calculated one from the Alexandria database"}, "values": {"formation_energy_with_its_atom_put_in_its_element_eV": 5.01, "the_same_with_no_atom_moved_eV": 5.06, "element_as": "orthorhombic S₈ (space group Fddd)", "change_of_net_moment_muB": 0.0}, "ground_state": {"method": "r²SCAN", "program": "dft", "energy_above_hull_meV_per_atom": 23, "magnetic_order": "none"}, "notes_on_the_results": {"notes": ["Relaxing moves the nearest atoms: 6 Sc by 0.06 Å inwards.", "A learned potential (PET-OMat) gave DFT its first guess, and found no other low minimum by pushing the atoms around this vacancy."]}, "run_times": {"this_property": ["The learned potential PET-OMat, relaxations of a supercell with a vacancy (47 atoms, 1 defect position): 25 s on 16 vCPUs (AMD EPYC).", "r²SCAN relaxation in a fixed cell, 2 runs (16 k-points, 4 steps): 22 s (47 atoms) and 33 s (48 atoms) on 16 vCPUs (Intel Xeon).", "r²SCAN single point, 4 runs (47 atoms): from 21 s (16 k-points) to 95 s (160 k-points) on 16 vCPUs (Intel Xeon), summing to 4.0 min.", "r²SCAN single point, 2 runs (4 atoms): 5 s (192 k-points) and 24 s (1,920 k-points) on 4 vCPUs (Intel Xeon 6975P-C).", "Together these used 87 vCPU-minutes.", "Its runs, timed or not, include those on the perfect crystal, but not any shared ones behind its element's energy."]}}